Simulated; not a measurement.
{"formula": "Fr3VOF5", "space_group": "I4mm", "property": "Bader charges", "method": {"name": "r²SCAN+U (U = 1 eV on V), with Bader's analysis of the density", "program": "our DFT code", "known_error": "In our tests on over 100 crystals, our DFT code's and VASP's mean charges of an element differed by 0.01 e in the median, and by about 0.3 e at most, in perchlorates, where our DFT code's match a calculation with all the electrons."}, "notes": ["A Bader charge is not an oxidation state: in a salt it's usually smaller, and in an alloy it also counts how the atoms share the space.", "Our own script averages the atoms' charges, and gives any maximum of the density on a bond between two like atoms of a non-metal or metalloid to those atoms.", "The values leave out spin–orbit coupling.", "The remaining notes are on the crystal's structure and ground state.", "Nearly all the compounds of Fr from which the hull is built are copies of like elements' compounds, so a missing competing phase is likelier than usual.", "In our tests on five chlorides and bromides, the gap in r²SCAN with a U was up to 1.5 eV too narrow. We have tested no fluoride, whose gap may be several eV too narrow.", "r²SCAN+U can choose the wrong magnetic order, or give one to a crystal that really has none.", "A U can give moments to a compound with one d electron that really has none, as it does the metal SrVO₃, and VO₂, whose ions really pair."], "caution": "The crystal's structure or ground state is in some doubt; see the notes after the results.", "structure": {"cell": {"a": 6.798, "c": 9.547}, "sites": [["Fr", "2a", 0, 0, 0], ["Fr", "4b", 0, 0.5, 0.2475], ["V", "2a", 0, 0, 0.4897], ["O", "2a", 0, 0, 0.3173], ["F", "2a", 0, 0, 0.7019], ["F", "8c", 0.2008, 0.2008, 0.513]], "relaxed_in": "r²SCAN+U (U = 1 eV on V)", "starting_structure": "a guess, made by putting other elements into another crystal's structure, with its cell estimated from like compounds, by learned potentials and a fit to DFT's volumes"}, "values": {"mean_charges_e": {"Fr": 0.93, "V": 2.28, "O": -1.02, "F": -0.81}, "mean_basin_volumes_Å3": {"Fr": 39.0, "V": 6.9, "O": 17.5, "F": 15.8}}, "ground_state": {"method": "r²SCAN+U", "program": "our DFT code", "energy_above_hull_meV_per_atom": 0, "magnetic_order": "ferromagnetic", "kind_of_order_is_decided_in_this_method": false}, "notes_on_the_results": {"notes": ["The remaining notes are on the crystal's structure and ground state.", "The magnetic order is undecided, since the lowest states are too close to rank with confidence.", "The gap depends on the order: in r²SCAN+U and on the same k-points, another state, with opposed spins and no net moment, has a gap that is 0.07 eV wider."]}, "run_times": {"this_property": ["Our DFT code, r²SCAN+U single point with Bader charges (10 atoms, 6×6×6 k-mesh, spin-polarised): 78 s on 4 vCPUs (Intel Xeon)."]}}